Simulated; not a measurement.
{"formula": "Sr3Sm2PuN6", "space_group": "C2/m", "property": "band gap", "method": {"name": "HSE06, without phonons or spin–orbit coupling", "program": "Our DFT code (and our DFT code for the ground state's spin–orbit coupling)", "known_error": "We have no test on such magnets, and in our tests on four magnetic dioxides of actinides HSE06 missed the measured gap by 0.3 eV on average."}, "notes": ["The least direct gap is taken within one spin.", "HSE06's band edges were sought on its k-mesh, at points where the ground state's bands lie at or near their edges, and where its own levels pointed to a narrower gap. So a place that symmetry doesn't fix is usually taken from those bands, and is only rough.", "Real 4f levels can lie within the gap, and absorb light below it.", "Spin–orbit coupling, which is left out, splits a partly filled f shell, and may change this gap markedly.", "Coordinates of k are in the reciprocal axes of the conventional cell.", "The remaining notes are on the crystal's structure and ground state.", "Sm is calculated as trivalent, with its 4f electrons held in the core, so their moment and levels are left out. Its PAW file is pslibrary's, regenerated with an added f projector that was set by agreement with VASP.", "Sm's empty 4f level may really lie below the conduction band, and narrow the gap.", "A partly filled 5f shell has several states in r²SCAN, and a calculation can end in one that is up to 0.1 eV per atom above the lowest, with another gap and another ranking of the magnetic orders.", "r²SCAN puts the filled 5f levels of plutonium too high and the empty ones too low, so the real gap may be much wider than r²SCAN's.", "r²SCAN can choose the wrong magnetic order, or give one to a crystal that really has none."], "caution": "The crystal's structure or ground state is in some doubt; see the notes after the results.", "values": {"band_gap_eV": 1.35, "gap_type": "indirect", "valence_top_at": "near k = (0.62, 0.17, −0.51)", "conduction_bottom_at": "zone-boundary point k = (0, 0, 0.5)", "least_direct_gap_eV": 1.67, "least_direct_gap_at": "near k = (0.62, 0.17, −0.51)", "band_gap_with_spin_orbit_eV": null}, "structure": {"cell": {"a": 6.19, "b": 10.779, "c": 6.345, "beta": 109.11}, "sites": [["Sr", "2a", 0, 0, 0], ["Sr", "4g", 0, 0.3332, 0], ["Sm", "4h", 0, 0.1684, 0.5], ["Pu", "2d", 0, 0.5, 0.5], ["N", "4i", 0.2739, 0, 0.7016], ["N", "8j", 0.2232, 0.3468, 0.7112]], "relaxed_in": "r²SCAN", "starting_structure": "a calculated one from the Alexandria database"}, "ground_state": {"method": "r²SCAN", "program": "Our DFT code, and our DFT code for spin–orbit coupling", "energy_above_hull_meV_per_atom": 3, "band_gap_eV": 0.45, "band_gap_with_spin_orbit_eV": 0.32, "magnetic_order_without_4f_moments": "ferromagnetic", "kind_of_order_is_decided_in_this_method": false}, "notes_on_the_results": {"notes": ["Both edges belong to the majority spin.", "HSE06 with spin–orbit coupling isn't set up here for magnets. The change that the coupling makes in r²SCAN would leave a gap of 1.23 eV, but what it does to this partly filled shell there needn't hold in HSE06.", "The remaining notes are on the crystal's structure and ground state.", "The ground state's moments on plutonium are the spins alone, without the orbital moments that spin–orbit coupling brings. The real moments on plutonium, and their order, may be quite different, or they may vanish.", "The magnetic order is undecided, since an order that lay near or below parallel spins in rougher runs has no final run on this structure.", "A distortion to a lower symmetry strains the crystal by up to 0.5% and shifts atoms by up to 0.09 Å, which is averaged out in the structure that is given.", "The earlier builds can't add it with PAW files that hold 4f electrons in the core. The runs started from the ground state's moments, but not from its filling of the f orbitals, and may have ended in another. The two runs' gaps are 0.40 eV with the coupling and 0.53 eV without it, and the gap that is given adds that change to the ground state's own. The run with the coupling was started afresh, and also from the state without it. They ended up to 1.0 meV per atom apart, and the lowest is given, though there may be lower states. The spins' common axis was held where it started, and another may be lower in energy."]}, "run_times": {"this_property": ["Our DFT code, HSE06 single point with band energies (12 atoms, 48 k-points, bands at 8 k-points, spin-polarised): 7.8 min on 16 vCPUs (Intel Xeon).", "Our DFT code, PBEsol+U single point, 6 runs (12 atoms, 18 k-points, spin-polarised): 16 to 30 s each on 4 vCPUs (Intel Xeon), summing to 2.6 min.", "Our DFT code, PBEsol+U search for the lowest filling of the orbitals (12 atoms, 18 k-points, spin-polarised, light settings): 59 s on 4 vCPUs (Intel Xeon).", "Our DFT code, HSE06 single point, with its SCF unconverged, 2 runs (12 atoms, 48 k-points, spin-polarised): 66 s to 3.7 min each on 16 vCPUs (Intel Xeon).", "Together these used 3.6 vCPU-hours."]}}